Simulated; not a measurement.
{"formula": "SrY5", "space_group": "Amm2", "property": "plasma frequency and Fermi velocity", "method": {"name": "r²SCAN", "program": "The DFT code and BoltzTraP2 26.3.1", "known_error": "In our tests on 28 metals, its plasma frequencies missed the measured ones by 13% in the median and were mostly too high, most of all in the magnets Fe and FeSn, at 1.7 and 2.6 times the measured."}, "notes": ["BoltzTraP2 interpolated the bands from 186 irreducible k-points. The sums over the Fermi surface are at 300 K, without spin–orbit coupling. The plasma frequency is Drude's, unscreened. All electrons are taken to have one mean free path λ, which isn't calculated. Correlations that make electrons heavier are left out.", "These are the figures of the magnetic order that is given, and can change much with that order.", "The remaining notes are on the crystal's structure and ground state.", "r²SCAN can give a metal moments that are too large, or that the real one lacks, and can choose the wrong order."], "values": {"plasma_frequency_eV": 2.08, "rms_fermi_velocity_1e5_m_per_s": 2.52, "resistivity_times_mean_free_path_1e-16_ohm_m2": 31.4, "lowest_plasma_frequency_eV": 1.39, "highest_plasma_frequency_eV": 2.6, "resistivity_times_mean_free_path_along_best_axis_1e-16_ohm_m2": 23.8, "resistivity_times_mean_free_path_along_worst_axis_1e-16_ohm_m2": 57.4, "spin_polarisation_of_current_percent": -6}, "structure": {"cell": {"a": 6.037, "b": 3.686, "c": 19.438}, "sites": [["Sr", "2a", 0, 0, 0], ["Y", "2a", 0, 0, 0.3275], ["Y", "2a", 0, 0, 0.6715], ["Y", "2b", 0.5, 0, 0.1128], ["Y", "2b", 0.5, 0, 0.4377], ["Y", "2b", 0.5, 0, 0.7759]], "relaxed_in": "r²SCAN", "starting_structure": "a calculated one from the Alexandria database"}, "ground_state": {"method": "r²SCAN", "program": "dft", "energy_above_hull_meV_per_atom": 101, "magnetic_order": "ferromagnetic"}, "notes_on_the_results": {"notes": ["The plasma frequency is 2.60 eV along a, 2.07 along b and 1.39 along c, with a root mean square of 2.08.", "The resistivity times λ is 23.8 × 10⁻¹⁶ Ω m² along a, 27.6 along b and 57.4 along c, with a harmonic mean of 31.4.", "The mean plasma frequency is 1.43 eV for the majority spin and 1.52 eV for the minority spin, which add in squares. In these sums the two spins have 0.61 and 0.34 states per eV and atom, with root-mean-square velocities of 2.15 and 3.06 × 10⁵ m/s. With one relaxation time, the current's spin polarisation is 6%, in favour of the minority spin."]}, "run_times": {"this_property": ["r²SCAN single point with band energies, 3 runs (6 atoms, 480 k-points, spin-polarised): from 23 s (bands at 186 k-points) to 38 s (bands at 320 k-points) on 16 vCPUs, summing to 86 s.", "BoltzTraP2, band interpolation and Boltzmann transport, 2 runs (6 atoms, 14 bands): 4 s (186 irreducible k-points) and 5 s (80 irreducible k-points) on 4 vCPUs (AMD EPYC).", "Together these used 24 vCPU-minutes."]}}